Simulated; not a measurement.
{"material": "amorphous Lu₁O₁.₂₉N₀.₁₄ on 4H-SiC", "family": "amorphous insulators on GaN and silicon carbide", "design": {"channel": "4H-SiC", "host": "Lu", "guest": null, "share": 0.5, "nitrogen": 0.1}, "what": "one periodic stack of amorphous Lu₁O₁.₂₉N₀.₁₄ and 4H-SiC(0001), with two interfaces", "formula": "Lu39C120H24N7O60Si120", "method": "Quenched from the melt with the learned potential PET-MAD, and partly relaxed in r²SCAN with the channel's inner planes held. The barriers use this stack's line-up, HSE06 edges for the channel, and dielectric-dependent PBE0 edges for the vibrating glass. The channel is two mirrored halves, whose backs are capped with hydrogen and face each other across a gap.", "check_against_measurements": {"summary": "Barriers for holes were compared with 18 photoemission values from three groups, mostly of simple oxides on GaN. A change of insulator within one group's values was 0.63 eV off, against 1.03 eV for predicting no change, but among the metal oxides alone it was hardly better than predicting no change. Barriers for electrons failed the same check (1.6 eV off, no better than no change), and oxynitrides, the interface's own dipole and the other properties are unchecked.", "properties": {"barrier for holes": {"bar": "missed, with an error in a change of 0.63 eV, where 0.5 was allowed and predicting no change gives 1.03", "least_change_taken_as_resolved": "0.65 eV"}}, "failed": {"barrier for electrons": "an error in a change of 1.63 eV, against a bar of 0.50 and 1.60 for predicting no change"}}, "known_limit": "Against 12 measured cases on GaN and SiC, ten of this method's conduction edges were within about 0.8 eV, as often high as low. MgO's was about 3 eV too low, and that of an oxide of Al and Ti 1.5 eV too high. So a change in the barrier for electrons between insulators was no better than predicting none.", "caveats": ["By our own rule, a cell is partly crystallised if its cations' strongest Bragg peak is over half a perfect crystal's. Glassy ones have 0.15 to 0.4 of it, and some lie between.", "The hybrid's gaps of these glasses can miss those of real films by about 2 eV either way. Silica's is 9.9 eV against a measured 8.9 (Afanas'ev and Stesmans, 2000), and MgO's barriers on GaN are 2.3 eV for holes and 0.1 for electrons, against a measured 1.2 and 2.8 (Supardan and colleagues, 2019)."], "quench_ps": 13.8, "partly_crystallised": false, "strongest_bragg_peak_of_the_cations": 0.288, "barriers_ev": {"electrons": -0.716, "holes": 1.75}, "r2scan_gap_at_one_k_point_ev": 2.16, "largest_force_left_ev_angstrom": 0.129, "structure_from_learned_potential": {"lattice_angstrom": [[9.228, 5.328, 0.0], [-9.228, 5.328, 0.0], [0.0, 0.0, 44.609]], "sites_fractional": [["Si", 0.9982, 0.5087, 0.6139], ["Si", 0.166, 0.8365, 0.614], ["Si", 0.9969, 0.0066, 0.6139], ["Si", 0.1641, 0.3396, 0.615], ["Si", 0.3362, 0.6719, 0.6145], ["Si", 0.3325, 0.1724, 0.6164], ["Si", 0.4958, 0.4995, 0.6148], ["Si", 0.6692, 0.8422, 0.6135], ["Si", 0.5057, 0.0106, 0.6172], ["Si", 0.67, 0.3435, 0.6158], ["Si", 0.8294, 0.674, 0.614], ["Si", 0.8356, 0.1737, 0.6133], ["C", 0.1687, 0.6712, 0.6005], ["C", 0.3347, 0.0057, 0.6019], ["C", 0.1674, 0.1732, 0.601], ["C", 0.3321, 0.5035, 0.6005], ["C", 0.5007, 0.8407, 0.6008], ["C", 0.4994, 0.3357, 0.6012], ["C", 0.6614, 0.6698, 0.6003], ["C", 0.8329, 0.006, 0.599], ["C", 0.6684, 0.1746, 0.6009], ["C", 0.8328, 0.5076, 0.6], ["C", 1.0, 0.8387, 0.6003], ["C", 0.0005, 0.3414, 0.6001], ["Si", 0.1671, 0.6674, 0.5579], ["Si", 0.3339, 0.0014, 0.5588], ["Si", 0.1672, 0.1679, 0.5584], ["Si", 0.3331, 0.5005, 0.5581], ["Si", 0.5, 0.8349, 0.5583], ["Si", 0.4997, 0.3334, 0.5584], ["Si", 0.6653, 0.6668, 0.558], ["Si", 0.8331, 0.0008, 0.5574], ["Si", 0.6665, 0.1679, 0.5584], ["Si", 0.8329, 0.5009, 0.5579], ["Si", 0.0001, 0.8342, 0.558], ["Si", 0.0002, 0.3347, 0.5579], ["C", 0.1667, 0.5, 0.5439], ["C", 0.3333, 0.8333, 0.5439], ["C", 0.1667, 1.0, 0.5439], ["C", 0.3333, 0.3333, 0.5439], ["C", 0.5, 0.6667, 0.5439], ["C", 0.5, 0.1667, 0.5439], ["C", 0.6667, 0.5, 0.5439], ["C", 0.8333, 0.8333, 0.5439], ["C", 0.6667, 1.0, 0.5439], ["C", 0.8333, 0.3333, 0.5439], ["C", 0.0, 0.6667, 0.5439], ["C", 0.0, 0.1667, 0.5439], ["Si", 0.1667, 0.5, 0.5014], ["Si", 0.3333, 0.8333, 0.5014], ["Si", 0.1667, 1.0, 0.5014], ["Si", 0.3333, 0.3333, 0.5014], ["Si", 0.5, 0.6667, 0.5014], ["Si", 0.5, 0.1667, 0.5014], ["Si", 0.6667, 0.5, 0.5014], ["Si", 0.8333, 0.8333, 0.5014], ["Si", 0.6667, 1.0, 0.5014], ["Si", 0.8333, 0.3333, 0.5014], ["Si", 0.0, 0.6667, 0.5014], ["Si", 0.0, 0.1667, 0.5014], ["C", 0.1667, 0.6667, 0.4873], ["C", 0.3333, 0.0, 0.4873], ["C", 0.1667, 0.1667, 0.4873], ["C", 0.3333, 0.5, 0.4873], ["C", 0.5, 0.8333, 0.4873], ["C", 0.5, 0.3333, 0.4873], ["C", 0.6667, 0.6667, 0.4873], ["C", 0.8333, 0.0, 0.4873], ["C", 0.6667, 0.1667, 0.4873], ["C", 0.8333, 0.5, 0.4873], ["C", 0.0, 0.8333, 0.4873], ["C", 0.0, 0.3333, 0.4873], ["Si", 0.1667, 0.6667, 0.445], ["Si", 0.3333, 0.0, 0.445], ["Si", 0.1667, 0.1667, 0.445], ["Si", 0.3333, 0.5, 0.445], ["Si", 0.5, 0.8333, 0.445], ["Si", 0.5, 0.3333, 0.445], ["Si", 0.6667, 0.6667, 0.445], ["Si", 0.8333, 0.0, 0.445], ["Si", 0.6667, 0.1667, 0.445], ["Si", 0.8333, 0.5, 0.445], ["Si", 0.0, 0.8333, 0.445], ["Si", 0.0, 0.3333, 0.445], ["C", 1.0, 0.5, 0.431], ["C", 0.1667, 0.8333, 0.431], ["C", 0.0, 0.0, 0.431], ["C", 0.1667, 0.3333, 0.431], ["C", 0.3333, 0.6667, 0.431], ["C", 0.3333, 0.1667, 0.431], ["C", 0.5, 0.5, 0.431], ["C", 0.6667, 0.8333, 0.431], ["C", 0.5, 1.0, 0.431], ["C", 0.6667, 0.3333, 0.431], ["C", 0.8333, 0.6667, 0.431], ["C", 0.8333, 0.1667, 0.431], ["Si", 1.0, 0.5, 0.3886], ["Si", 0.1667, 0.8333, 0.3886], ["Si", 0.0, 0.0, 0.3886], ["Si", 0.1667, 0.3333, 0.3886], ["Si", 0.3333, 0.6667, 0.3886], ["Si", 0.3333, 0.1667, 0.3886], ["Si", 0.5, 0.5, 0.3886], ["Si", 0.6667, 0.8333, 0.3886], ["Si", 0.5, 1.0, 0.3886], ["Si", 0.6667, 0.3333, 0.3886], ["Si", 0.8333, 0.6667, 0.3886], ["Si", 0.8333, 0.1667, 0.3886], ["C", 0.1667, 0.6667, 0.3744], ["C", 0.3333, 0.0, 0.3744], ["C", 0.1667, 0.1667, 0.3744], ["C", 0.3333, 0.5, 0.3744], ["C", 0.5, 0.8333, 0.3744], ["C", 0.5, 0.3333, 0.3744], ["C", 0.6667, 0.6667, 0.3744], ["C", 0.8333, 0.0, 0.3744], ["C", 0.6667, 0.1667, 0.3744], ["C", 0.8333, 0.5, 0.3744], ["C", 0.0, 0.8333, 0.3744], ["C", 0.0, 0.3333, 0.3744], ["H", 0.1667, 0.6667, 0.3504], ["H", 0.3333, 0.0, 0.3504], ["H", 0.1667, 0.1667, 0.3504], ["H", 0.3333, 0.5, 0.3504], ["H", 0.5, 0.8333, 0.3504], ["H", 0.5, 0.3333, 0.3504], ["H", 0.6667, 0.6667, 0.3504], ["H", 0.8333, 0.0, 0.3504], ["H", 0.6667, 0.1667, 0.3504], ["H", 0.8333, 0.5, 0.3504], ["H", 0.0, 0.8333, 0.3504], ["H", 0.0, 0.3333, 0.3504], ["Si", 0.0073, 0.501, 0.0003], ["Si", 0.1614, 0.8297, 0.0006], ["Si", 0.0019, 0.0081, 0.0012], ["Si", 0.1713, 0.3363, 0.9982], ["Si", 0.3398, 0.6699, 0.998], ["Si", 0.3308, 0.1618, 0.9995], ["Si", 0.501, 0.5031, 0.0004], ["Si", 0.6768, 0.8357, 0.9985], ["Si", 0.5038, 0.9977, 0.9986], ["Si", 0.6608, 0.3274, 0.0025], ["Si", 0.8274, 0.6519, 0.0006], ["Si", 0.8371, 0.1744, 0.0009], ["C", 0.171, 0.6687, 0.0137], ["C", 0.3339, 0.9969, 0.0129], ["C", 0.1709, 0.1699, 0.0141], ["C", 0.3349, 0.5024, 0.0135], ["C", 0.5059, 0.8338, 0.0129], ["C", 0.4956, 0.332, 0.0141], ["C", 0.6682, 0.6651, 0.0144], ["C", 0.8357, 0.0056, 0.0145], ["C", 0.6651, 0.1636, 0.0147], ["C", 0.8344, 0.4921, 0.0149], ["C", 0.9945, 0.8313, 0.0133], ["C", 0.0062, 0.3357, 0.0144], ["Si", 0.1679, 0.667, 0.0562], ["Si", 0.3337, 0.9994, 0.056], ["Si", 0.1677, 0.1678, 0.0564], ["Si", 0.3334, 0.5006, 0.056], ["Si", 0.501, 0.8333, 0.0556], ["Si", 0.4985, 0.3331, 0.0566], ["Si", 0.6668, 0.6667, 0.0564], ["Si", 0.8334, 0.0009, 0.0565], ["Si", 0.6662, 0.1655, 0.0568], ["Si", 0.8338, 0.4986, 0.0568], ["Si", 0.9985, 0.8329, 0.0562], ["Si", 0.0014, 0.3338, 0.0565], ["C", 0.1667, 0.5, 0.0704], ["C", 0.3333, 0.8333, 0.0704], ["C", 0.1667, 1.0, 0.0704], ["C", 0.3333, 0.3333, 0.0704], ["C", 0.5, 0.6667, 0.0704], ["C", 0.5, 0.1667, 0.0704], ["C", 0.6667, 0.5, 0.0704], ["C", 0.8333, 0.8333, 0.0704], ["C", 0.6667, 1.0, 0.0704], ["C", 0.8333, 0.3333, 0.0704], ["C", 0.0, 0.6667, 0.0704], ["C", 0.0, 0.1667, 0.0704], ["Si", 0.1667, 0.5, 0.1129], ["Si", 0.3333, 0.8333, 0.1129], ["Si", 0.1667, 1.0, 0.1129], ["Si", 0.3333, 0.3333, 0.1129], ["Si", 0.5, 0.6667, 0.1129], ["Si", 0.5, 0.1667, 0.1129], ["Si", 0.6667, 0.5, 0.1129], ["Si", 0.8333, 0.8333, 0.1129], ["Si", 0.6667, 1.0, 0.1129], ["Si", 0.8333, 0.3333, 0.1129], ["Si", 0.0, 0.6667, 0.1129], ["Si", 0.0, 0.1667, 0.1129], ["C", 0.1667, 0.6667, 0.127], ["C", 0.3333, 0.0, 0.127], ["C", 0.1667, 0.1667, 0.127], ["C", 0.3333, 0.5, 0.127], ["C", 0.5, 0.8333, 0.127], ["C", 0.5, 0.3333, 0.127], ["C", 0.6667, 0.6667, 0.127], ["C", 0.8333, 0.0, 0.127], ["C", 0.6667, 0.1667, 0.127], ["C", 0.8333, 0.5, 0.127], ["C", 0.0, 0.8333, 0.127], ["C", 0.0, 0.3333, 0.127], ["Si", 0.1667, 0.6667, 0.1693], ["Si", 0.3333, 0.0, 0.1693], ["Si", 0.1667, 0.1667, 0.1693], ["Si", 0.3333, 0.5, 0.1693], ["Si", 0.5, 0.8333, 0.1693], ["Si", 0.5, 0.3333, 0.1693], ["Si", 0.6667, 0.6667, 0.1693], ["Si", 0.8333, 0.0, 0.1693], ["Si", 0.6667, 0.1667, 0.1693], ["Si", 0.8333, 0.5, 0.1693], ["Si", 0.0, 0.8333, 0.1693], ["Si", 0.0, 0.3333, 0.1693], ["C", 1.0, 0.5, 0.1833], ["C", 0.1667, 0.8333, 0.1833], ["C", 0.0, 0.0, 0.1833], ["C", 0.1667, 0.3333, 0.1833], ["C", 0.3333, 0.6667, 0.1833], ["C", 0.3333, 0.1667, 0.1833], ["C", 0.5, 0.5, 0.1833], ["C", 0.6667, 0.8333, 0.1833], ["C", 0.5, 1.0, 0.1833], ["C", 0.6667, 0.3333, 0.1833], ["C", 0.8333, 0.6667, 0.1833], ["C", 0.8333, 0.1667, 0.1833], ["Si", 1.0, 0.5, 0.2258], ["Si", 0.1667, 0.8333, 0.2258], ["Si", 0.0, 0.0, 0.2258], ["Si", 0.1667, 0.3333, 0.2258], ["Si", 0.3333, 0.6667, 0.2258], ["Si", 0.3333, 0.1667, 0.2258], ["Si", 0.5, 0.5, 0.2258], ["Si", 0.6667, 0.8333, 0.2258], ["Si", 0.5, 1.0, 0.2258], ["Si", 0.6667, 0.3333, 0.2258], ["Si", 0.8333, 0.6667, 0.2258], ["Si", 0.8333, 0.1667, 0.2258], ["C", 0.1667, 0.6667, 0.2399], ["C", 0.3333, 0.0, 0.2399], ["C", 0.1667, 0.1667, 0.2399], ["C", 0.3333, 0.5, 0.2399], ["C", 0.5, 0.8333, 0.2399], ["C", 0.5, 0.3333, 0.2399], ["C", 0.6667, 0.6667, 0.2399], ["C", 0.8333, 0.0, 0.2399], ["C", 0.6667, 0.1667, 0.2399], ["C", 0.8333, 0.5, 0.2399], ["C", 0.0, 0.8333, 0.2399], ["C", 0.0, 0.3333, 0.2399], ["H", 0.1667, 0.6667, 0.2639], ["H", 0.3333, 0.0, 0.2639], ["H", 0.1667, 0.1667, 0.2639], ["H", 0.3333, 0.5, 0.2639], ["H", 0.5, 0.8333, 0.2639], ["H", 0.5, 0.3333, 0.2639], ["H", 0.6667, 0.6667, 0.2639], ["H", 0.8333, 0.0, 0.2639], ["H", 0.6667, 0.1667, 0.2639], ["H", 0.8333, 0.5, 0.2639], ["H", 0.0, 0.8333, 0.2639], ["H", 0.0, 0.3333, 0.2639], ["O", 0.3028, 0.103, 0.7868], ["O", 0.9148, 0.0905, 0.9033], ["O", 0.5008, 0.8631, 0.8312], ["Lu", 0.2938, 0.3353, 0.686], ["O", 0.2368, 0.7572, 0.9042], ["O", 0.7537, 0.5613, 0.726], ["O", 0.9934, 0.8097, 0.7061], ["O", 0.1421, 0.8245, 0.9638], ["O", 0.1485, 0.1361, 0.7088], ["O", 0.8004, 0.4944, 0.8354], ["Lu", 0.2325, 0.5445, 0.7391], ["Lu", 0.524, 0.6761, 0.6756], ["O", 0.7978, 0.9582, 0.7251], ["N", 0.7634, 0.2386, 0.7081], ["Lu", 0.3141, 0.4164, 0.8711], ["O", 0.9284, 0.7424, 0.7893], ["Lu", 0.2782, 0.1013, 0.7393], ["Lu", 0.9825, 0.3572, 0.6797], ["O", 0.3283, 0.1764, 0.6541], ["O", 0.4929, 0.5312, 0.8345], ["O", 0.5062, 0.1941, 0.8297], ["O", 0.6434, 0.3854, 0.9029], ["Lu", 0.1769, 0.8785, 0.8737], ["O", 0.9546, 0.4829, 0.9], ["Lu", 0.5461, 0.2104, 0.6852], ["Lu", 0.8659, 0.7946, 0.7433], ["N", 0.9454, 0.4318, 0.7839], ["O", 0.3268, 0.1493, 0.9616], ["O", 0.3398, 0.2848, 0.9023], ["Lu", 0.5749, 0.6812, 0.9295], ["O", 0.0194, 0.5036, 0.9634], ["O", 0.7377, 0.2013, 0.9068], ["Lu", 0.4066, 0.6473, 0.8046], ["O", 0.8372, 0.2005, 0.9645], ["O", 0.6384, 0.314, 0.966], ["Lu", 0.719, 0.651, 0.812], ["O", 0.1954, 0.254, 0.8345], ["O", 0.3626, 0.7668, 0.7694], ["Lu", 0.8756, 0.8965, 0.8803], ["O", 0.5115, 0.8389, 0.7049], ["Lu", 0.4391, 0.8085, 0.8778], ["O", 0.774, 0.7065, 0.9076], ["Lu", 0.3429, 0.8491, 0.6791], ["O", 0.1962, 0.8683, 0.8245], ["Lu", 0.1851, 0.5531, 0.9274], ["Lu", 0.1269, 0.1765, 0.9263], ["Lu", 0.0576, 0.9756, 0.8044], ["O", 0.1118, 0.347, 0.7156], ["O", 0.8192, 0.6828, 0.6499], ["Lu", 0.1213, 0.9786, 0.6766], ["O", 0.8327, 0.887, 0.8325], ["O", 0.1933, 0.5571, 0.8296], ["Lu", 0.3161, 0.9533, 0.9356], ["O", 0.8225, 0.6199, 0.9646], ["O", 0.0515, 0.9936, 0.7579], ["Lu", 0.8253, 0.5641, 0.8814], ["O", 0.9879, 0.0121, 0.6498], ["O", 0.1638, 0.8284, 0.6513], ["N", 0.5186, 0.0222, 0.656], ["O", 0.4078, 0.5435, 0.7135], ["Lu", 0.5362, 0.4975, 0.7461], ["Lu", 0.8212, 0.3783, 0.9397], ["Lu", 0.8497, 0.4254, 0.7395], ["O", 0.8483, 0.1796, 0.6498], ["Lu", 0.4874, 0.3371, 0.9374], ["O", 0.3361, 0.0051, 0.7064], ["O", 0.9937, 0.5198, 0.6508], ["O", 0.9452, 0.1259, 0.7906], ["O", 0.3471, 0.6713, 0.9613], ["Lu", 0.5859, 0.8852, 0.7501], ["O", 0.6231, 0.0663, 0.7824], ["Lu", 0.3946, 0.3117, 0.8092], ["O", 0.1579, 0.3477, 0.652], ["Lu", 0.7218, 0.3121, 0.8054], ["N", 0.2923, 0.4351, 0.7763], ["O", 0.7765, 0.1977, 0.8424], ["Lu", 0.8992, 0.613, 0.6829], ["N", 0.6323, 0.7277, 0.7742], ["Lu", 0.5891, 0.2025, 0.8739], ["O", 0.012, 0.0268, 0.9647], ["O", 0.6762, 0.8532, 0.6504], ["Lu", 0.926, 0.2758, 0.8808], ["Lu", 0.7413, 0.0122, 0.8156], ["O", 0.6758, 0.3594, 0.6523], ["O", 0.9632, 0.7551, 0.858], ["Lu", 0.9894, 0.1437, 0.7402], ["Lu", 0.0941, 0.3506, 0.8042], ["O", 0.1329, 0.3626, 0.8992], ["O", 0.3492, 0.6768, 0.652], ["N", 0.0912, 0.9567, 0.907], ["Lu", 0.7113, 0.0271, 0.6821], ["O", 0.0371, 0.5497, 0.7139], ["O", 0.5053, 0.5082, 0.9631], ["O", 0.4475, 0.3005, 0.719], ["O", 0.6365, 0.869, 0.8975], ["Lu", 0.9433, 0.8245, 0.9443], ["Lu", 0.0278, 0.6315, 0.8146], ["O", 0.6089, 0.4244, 0.7853], ["O", 0.4197, 0.0098, 0.8891], ["O", 0.1765, 0.3402, 0.9616], ["O", 0.4774, 0.488, 0.6519], ["Lu", 0.4048, 0.9783, 0.8036], ["Lu", 0.7211, 0.0245, 0.9342], ["O", 0.507, 0.9974, 0.9611], ["O", 0.3896, 0.6076, 0.8985], ["N", 0.7035, 0.8431, 0.961]]}, "structure_after_r2scan": {"lattice_angstrom": [[9.228, 5.328, 0.0], [-9.228, 5.328, 0.0], [0.0, 0.0, 44.609]], "sites_fractional": [["Si", 0.9999, 0.5037, 0.6138], ["Si", 0.1688, 0.8328, 0.6132], ["Si", 0.9983, 0.0032, 0.614], ["Si", 0.1655, 0.3351, 0.6148], ["Si", 0.3373, 0.6665, 0.6139], ["Si", 0.333, 0.167, 0.6161], ["Si", 0.4963, 0.4942, 0.6145], ["Si", 0.6695, 0.8369, 0.6133], ["Si", 0.5066, 0.0055, 0.6166], ["Si", 0.6713, 0.3404, 0.6154], ["Si", 0.8321, 0.6713, 0.6138], ["Si", 0.8363, 0.1693, 0.6132], ["C", 0.1696, 0.6667, 0.6003], ["C", 0.3363, 0.0024, 0.6014], ["C", 0.1682, 0.1694, 0.601], ["C", 0.3332, 0.4992, 0.6003], ["C", 0.5016, 0.8364, 0.6006], ["C", 0.5004, 0.3316, 0.6011], ["C", 0.6628, 0.6657, 0.6005], ["C", 0.8335, 0.002, 0.5992], ["C", 0.6697, 0.1718, 0.601], ["C", 0.8348, 0.5048, 0.6001], ["C", 0.002, 0.8362, 0.6002], ["C", 0.0014, 0.337, 0.6002], ["Si", 0.1673, 0.6664, 0.5578], ["Si", 0.3344, 0.001, 0.5586], ["Si", 0.1673, 0.1672, 0.5584], ["Si", 0.3332, 0.4996, 0.558], ["Si", 0.5002, 0.8342, 0.5582], ["Si", 0.4998, 0.3326, 0.5584], ["Si", 0.6654, 0.666, 0.558], ["Si", 0.8332, 0.0002, 0.5575], ["Si", 0.6667, 0.1674, 0.5584], ["Si", 0.8333, 0.5004, 0.558], ["Si", 0.0004, 0.8339, 0.558], ["Si", 0.0003, 0.334, 0.5579], ["C", 0.1667, 0.5, 0.5439], ["C", 0.3333, 0.8333, 0.5439], ["C", 0.1667, 1.0, 0.5439], ["C", 0.3333, 0.3333, 0.5439], ["C", 0.5, 0.6667, 0.5439], ["C", 0.5, 0.1667, 0.5439], ["C", 0.6667, 0.5, 0.5439], ["C", 0.8333, 0.8333, 0.5439], ["C", 0.6667, 1.0, 0.5439], ["C", 0.8333, 0.3333, 0.5439], ["C", 0.0, 0.6667, 0.5439], ["C", 0.0, 0.1667, 0.5439], ["Si", 0.1667, 0.5, 0.5014], ["Si", 0.3333, 0.8333, 0.5014], ["Si", 0.1667, 1.0, 0.5014], ["Si", 0.3333, 0.3333, 0.5014], ["Si", 0.5, 0.6667, 0.5014], ["Si", 0.5, 0.1667, 0.5014], ["Si", 0.6667, 0.5, 0.5014], ["Si", 0.8333, 0.8333, 0.5014], ["Si", 0.6667, 1.0, 0.5014], ["Si", 0.8333, 0.3333, 0.5014], ["Si", 0.0, 0.6667, 0.5014], ["Si", 0.0, 0.1667, 0.5014], ["C", 0.1667, 0.6667, 0.4873], ["C", 0.3333, 0.0, 0.4873], ["C", 0.1667, 0.1667, 0.4873], ["C", 0.3333, 0.5, 0.4873], ["C", 0.5, 0.8333, 0.4873], ["C", 0.5, 0.3333, 0.4873], ["C", 0.6667, 0.6667, 0.4873], ["C", 0.8333, 0.0, 0.4873], ["C", 0.6667, 0.1667, 0.4873], ["C", 0.8333, 0.5, 0.4873], ["C", 0.0, 0.8333, 0.4873], ["C", 0.0, 0.3333, 0.4873], ["Si", 0.1667, 0.6667, 0.445], ["Si", 0.3333, 0.0, 0.445], ["Si", 0.1667, 0.1667, 0.445], ["Si", 0.3333, 0.5, 0.445], ["Si", 0.5, 0.8333, 0.445], ["Si", 0.5, 0.3333, 0.445], ["Si", 0.6667, 0.6667, 0.445], ["Si", 0.8333, 0.0, 0.445], ["Si", 0.6667, 0.1667, 0.445], ["Si", 0.8333, 0.5, 0.445], ["Si", 0.0, 0.8333, 0.445], ["Si", 0.0, 0.3333, 0.445], ["C", 1.0, 0.5, 0.431], ["C", 0.1667, 0.8333, 0.431], ["C", 0.0, 0.0, 0.431], ["C", 0.1667, 0.3333, 0.431], ["C", 0.3333, 0.6667, 0.431], ["C", 0.3333, 0.1667, 0.431], ["C", 0.5, 0.5, 0.431], ["C", 0.6667, 0.8333, 0.431], ["C", 0.5, 1.0, 0.431], ["C", 0.6667, 0.3333, 0.431], ["C", 0.8333, 0.6667, 0.431], ["C", 0.8333, 0.1667, 0.431], ["Si", 1.0, 0.5, 0.3886], ["Si", 0.1667, 0.8333, 0.3886], ["Si", 0.0, 0.0, 0.3886], ["Si", 0.1667, 0.3333, 0.3886], ["Si", 0.3333, 0.6667, 0.3886], ["Si", 0.3333, 0.1667, 0.3886], ["Si", 0.5, 0.5, 0.3886], ["Si", 0.6667, 0.8333, 0.3886], ["Si", 0.5, 1.0, 0.3886], ["Si", 0.6667, 0.3333, 0.3886], ["Si", 0.8333, 0.6667, 0.3886], ["Si", 0.8333, 0.1667, 0.3886], ["C", 0.1667, 0.6667, 0.3744], ["C", 0.3333, 0.0, 0.3744], ["C", 0.1667, 0.1667, 0.3744], ["C", 0.3333, 0.5, 0.3744], ["C", 0.5, 0.8333, 0.3744], ["C", 0.5, 0.3333, 0.3744], ["C", 0.6667, 0.6667, 0.3744], ["C", 0.8333, 0.0, 0.3744], ["C", 0.6667, 0.1667, 0.3744], ["C", 0.8333, 0.5, 0.3744], ["C", 0.0, 0.8333, 0.3744], ["C", 0.0, 0.3333, 0.3744], ["H", 0.1667, 0.6667, 0.3504], ["H", 0.3333, 0.0, 0.3504], ["H", 0.1667, 0.1667, 0.3504], ["H", 0.3333, 0.5, 0.3504], ["H", 0.5, 0.8333, 0.3504], ["H", 0.5, 0.3333, 0.3504], ["H", 0.6667, 0.6667, 0.3504], ["H", 0.8333, 0.0, 0.3504], ["H", 0.6667, 0.1667, 0.3504], ["H", 0.8333, 0.5, 0.3504], ["H", 0.0, 0.8333, 0.3504], ["H", 0.0, 0.3333, 0.3504], ["Si", 0.0021, 0.4988, 0.9996], ["Si", 0.1652, 0.8296, 0.0021], ["Si", 0.9977, 0.999, 0.9997], ["Si", 0.1659, 0.3311, 0.9976], ["Si", 0.3331, 0.6674, 0.999], ["Si", 0.327, 0.1602, 0.9997], ["Si", 0.4975, 0.4988, 0.0002], ["Si", 0.6655, 0.8297, 0.9982], ["Si", 0.5058, 0.0006, 0.9995], ["Si", 0.6637, 0.3291, 0.0031], ["Si", 0.8224, 0.6559, 0.0008], ["Si", 0.8348, 0.1672, 0.0004], ["C", 0.1664, 0.6644, 0.0144], ["C", 0.3345, 0.9982, 0.0136], ["C", 0.1645, 0.165, 0.0134], ["C", 0.3308, 0.4989, 0.0127], ["C", 0.4998, 0.8319, 0.0134], ["C", 0.4949, 0.3297, 0.014], ["C", 0.6624, 0.6633, 0.0147], ["C", 0.8322, 0.9987, 0.0135], ["C", 0.6676, 0.1647, 0.015], ["C", 0.8334, 0.4962, 0.0145], ["C", 0.9954, 0.8291, 0.0133], ["C", 0.0019, 0.3327, 0.0136], ["Si", 0.1667, 0.6658, 0.0566], ["Si", 0.3341, 0.9999, 0.0563], ["Si", 0.1661, 0.1667, 0.0561], ["Si", 0.3326, 0.4999, 0.0558], ["Si", 0.5, 0.8329, 0.0559], ["Si", 0.4985, 0.3326, 0.0566], ["Si", 0.6655, 0.6662, 0.0565], ["Si", 0.833, 0.9997, 0.056], ["Si", 0.6668, 0.1656, 0.0569], ["Si", 0.8339, 0.4995, 0.0567], ["Si", 0.9986, 0.8325, 0.0563], ["Si", 0.0007, 0.3332, 0.0561], ["C", 0.1667, 0.5, 0.0704], ["C", 0.3333, 0.8333, 0.0704], ["C", 0.1667, 1.0, 0.0704], ["C", 0.3333, 0.3333, 0.0704], ["C", 0.5, 0.6667, 0.0704], ["C", 0.5, 0.1667, 0.0704], ["C", 0.6667, 0.5, 0.0704], ["C", 0.8333, 0.8333, 0.0704], ["C", 0.6667, 1.0, 0.0704], ["C", 0.8333, 0.3333, 0.0704], ["C", 0.0, 0.6667, 0.0704], ["C", 0.0, 0.1667, 0.0704], ["Si", 0.1667, 0.5, 0.1129], ["Si", 0.3333, 0.8333, 0.1129], ["Si", 0.1667, 1.0, 0.1129], ["Si", 0.3333, 0.3333, 0.1129], ["Si", 0.5, 0.6667, 0.1129], ["Si", 0.5, 0.1667, 0.1129], ["Si", 0.6667, 0.5, 0.1129], ["Si", 0.8333, 0.8333, 0.1129], ["Si", 0.6667, 1.0, 0.1129], ["Si", 0.8333, 0.3333, 0.1129], ["Si", 0.0, 0.6667, 0.1129], ["Si", 0.0, 0.1667, 0.1129], ["C", 0.1667, 0.6667, 0.127], ["C", 0.3333, 0.0, 0.127], ["C", 0.1667, 0.1667, 0.127], ["C", 0.3333, 0.5, 0.127], ["C", 0.5, 0.8333, 0.127], ["C", 0.5, 0.3333, 0.127], ["C", 0.6667, 0.6667, 0.127], ["C", 0.8333, 0.0, 0.127], ["C", 0.6667, 0.1667, 0.127], ["C", 0.8333, 0.5, 0.127], ["C", 0.0, 0.8333, 0.127], ["C", 0.0, 0.3333, 0.127], ["Si", 0.1667, 0.6667, 0.1693], ["Si", 0.3333, 0.0, 0.1693], ["Si", 0.1667, 0.1667, 0.1693], ["Si", 0.3333, 0.5, 0.1693], ["Si", 0.5, 0.8333, 0.1693], ["Si", 0.5, 0.3333, 0.1693], ["Si", 0.6667, 0.6667, 0.1693], ["Si", 0.8333, 0.0, 0.1693], ["Si", 0.6667, 0.1667, 0.1693], ["Si", 0.8333, 0.5, 0.1693], ["Si", 0.0, 0.8333, 0.1693], ["Si", 0.0, 0.3333, 0.1693], ["C", 1.0, 0.5, 0.1833], ["C", 0.1667, 0.8333, 0.1833], ["C", 0.0, 0.0, 0.1833], ["C", 0.1667, 0.3333, 0.1833], ["C", 0.3333, 0.6667, 0.1833], ["C", 0.3333, 0.1667, 0.1833], ["C", 0.5, 0.5, 0.1833], ["C", 0.6667, 0.8333, 0.1833], ["C", 0.5, 1.0, 0.1833], ["C", 0.6667, 0.3333, 0.1833], ["C", 0.8333, 0.6667, 0.1833], ["C", 0.8333, 0.1667, 0.1833], ["Si", 1.0, 0.5, 0.2258], ["Si", 0.1667, 0.8333, 0.2258], ["Si", 0.0, 0.0, 0.2258], ["Si", 0.1667, 0.3333, 0.2258], ["Si", 0.3333, 0.6667, 0.2258], ["Si", 0.3333, 0.1667, 0.2258], ["Si", 0.5, 0.5, 0.2258], ["Si", 0.6667, 0.8333, 0.2258], ["Si", 0.5, 1.0, 0.2258], ["Si", 0.6667, 0.3333, 0.2258], ["Si", 0.8333, 0.6667, 0.2258], ["Si", 0.8333, 0.1667, 0.2258], ["C", 0.1667, 0.6667, 0.2399], ["C", 0.3333, 0.0, 0.2399], ["C", 0.1667, 0.1667, 0.2399], ["C", 0.3333, 0.5, 0.2399], ["C", 0.5, 0.8333, 0.2399], ["C", 0.5, 0.3333, 0.2399], ["C", 0.6667, 0.6667, 0.2399], ["C", 0.8333, 0.0, 0.2399], ["C", 0.6667, 0.1667, 0.2399], ["C", 0.8333, 0.5, 0.2399], ["C", 0.0, 0.8333, 0.2399], ["C", 0.0, 0.3333, 0.2399], ["H", 0.1667, 0.6667, 0.2639], ["H", 0.3333, 0.0, 0.2639], ["H", 0.1667, 0.1667, 0.2639], ["H", 0.3333, 0.5, 0.2639], ["H", 0.5, 0.8333, 0.2639], ["H", 0.5, 0.3333, 0.2639], ["H", 0.6667, 0.6667, 0.2639], ["H", 0.8333, 0.0, 0.2639], ["H", 0.6667, 0.1667, 0.2639], ["H", 0.8333, 0.5, 0.2639], ["H", 0.0, 0.8333, 0.2639], ["H", 0.0, 0.3333, 0.2639], ["O", 0.3238, 0.0703, 0.7867], ["O", 0.929, 0.0647, 0.9036], ["O", 0.5213, 0.8268, 0.8313], ["Lu", 0.2942, 0.3174, 0.6854], ["O", 0.2426, 0.7017, 0.9013], ["O", 0.7479, 0.5361, 0.7254], ["O", 0.9833, 0.7758, 0.7039], ["O", 0.1641, 0.8259, 0.965], ["O", 0.1548, 0.1141, 0.7088], ["O", 0.8212, 0.4589, 0.8353], ["Lu", 0.2185, 0.5107, 0.7413], ["Lu", 0.5241, 0.6636, 0.6755], ["O", 0.8026, 0.9309, 0.7257], ["N", 0.7606, 0.2278, 0.7068], ["Lu", 0.3398, 0.3827, 0.8706], ["O", 0.9452, 0.7061, 0.7881], ["Lu", 0.2919, 0.086, 0.739], ["Lu", 0.9878, 0.3449, 0.6798], ["O", 0.3287, 0.1655, 0.6539], ["O", 0.5119, 0.4973, 0.8343], ["O", 0.5331, 0.1578, 0.8326], ["O", 0.668, 0.378, 0.907], ["Lu", 0.1996, 0.8475, 0.874], ["O", 0.9743, 0.4438, 0.9008], ["Lu", 0.5464, 0.1986, 0.6837], ["Lu", 0.8717, 0.7649, 0.7426], ["N", 0.969, 0.4033, 0.7823], ["O", 0.3181, 0.1541, 0.9623], ["O", 0.38, 0.2412, 0.8976], ["Lu", 0.6226, 0.6616, 0.9301], ["O", 0.008, 0.4977, 0.9624], ["O", 0.7339, 0.1708, 0.9012], ["Lu", 0.4195, 0.6122, 0.8047], ["O", 0.8349, 0.1771, 0.9633], ["O", 0.6551, 0.3202, 0.9665], ["Lu", 0.7337, 0.612, 0.8105], ["O", 0.2195, 0.2216, 0.8346], ["O", 0.3708, 0.7353, 0.7715], ["Lu", 0.8973, 0.8714, 0.8789], ["O", 0.5159, 0.8291, 0.7047], ["Lu", 0.4607, 0.766, 0.8773], ["O", 0.814, 0.6863, 0.9061], ["Lu", 0.345, 0.8353, 0.678], ["O", 0.2179, 0.8378, 0.8244], ["Lu", 0.1894, 0.5038, 0.9276], ["Lu", 0.145, 0.1458, 0.9261], ["Lu", 0.0779, 0.9388, 0.8026], ["O", 0.1111, 0.3197, 0.7159], ["O", 0.8254, 0.6796, 0.6499], ["Lu", 0.1117, 0.9525, 0.6764], ["O", 0.8557, 0.8487, 0.831], ["O", 0.2102, 0.5219, 0.8304], ["Lu", 0.3375, 0.8605, 0.9381], ["O", 0.8028, 0.6376, 0.9644], ["O", 0.0675, 0.9585, 0.7563], ["Lu", 0.8524, 0.5318, 0.881], ["O", 0.9916, 0.0072, 0.6501], ["O", 0.1739, 0.8248, 0.6501], ["N", 0.5204, 0.0123, 0.6555], ["O", 0.4061, 0.5287, 0.7145], ["Lu", 0.5331, 0.4735, 0.7461], ["Lu", 0.8197, 0.3419, 0.938], ["Lu", 0.8471, 0.4037, 0.74], ["O", 0.8471, 0.1714, 0.6499], ["Lu", 0.4951, 0.3219, 0.94], ["O", 0.3373, 0.9864, 0.7061], ["O", 0.9954, 0.5078, 0.6509], ["O", 0.9695, 0.0861, 0.7891], ["O", 0.325, 0.6747, 0.9617], ["Lu", 0.5902, 0.8513, 0.7496], ["O", 0.6434, 0.0328, 0.7825], ["Lu", 0.4104, 0.2818, 0.8074], ["O", 0.1605, 0.3398, 0.6519], ["Lu", 0.7481, 0.276, 0.8066], ["N", 0.3106, 0.399, 0.7771], ["O", 0.8606, 0.1828, 0.8349], ["Lu", 0.8747, 0.574, 0.6811], ["N", 0.6434, 0.6968, 0.7746], ["Lu", 0.5499, 0.1769, 0.8802], ["O", 0.003, 0.9977, 0.9625], ["O", 0.674, 0.8427, 0.6504], ["Lu", 0.939, 0.2432, 0.8795], ["Lu", 0.7664, 0.9733, 0.8134], ["O", 0.6794, 0.3585, 0.6523], ["O", 0.9903, 0.7175, 0.8569], ["Lu", 0.9983, 0.1131, 0.74], ["Lu", 0.1011, 0.3091, 0.8062], ["O", 0.1543, 0.324, 0.8974], ["O", 0.3518, 0.6659, 0.6514], ["N", 0.1085, 0.9371, 0.9038], ["Lu", 0.7115, 0.0163, 0.6819], ["O", 0.0348, 0.5234, 0.7146], ["O", 0.495, 0.4924, 0.9629], ["O", 0.4505, 0.285, 0.7175], ["O", 0.6649, 0.8359, 0.8952], ["Lu", 0.9827, 0.8069, 0.9424], ["Lu", 0.048, 0.6022, 0.815], ["O", 0.6283, 0.3919, 0.7843], ["O", 0.4369, 0.9577, 0.8921], ["O", 0.1679, 0.3294, 0.9605], ["O", 0.4771, 0.4773, 0.6517], ["Lu", 0.4264, 0.946, 0.8043], ["Lu", 0.7336, 0.0032, 0.9311], ["O", 0.5193, 0.0064, 0.9623], ["O", 0.4174, 0.5688, 0.9016], ["N", 0.6679, 0.8259, 0.9605]]}, "definitions": "The barrier for holes is the channel's valence edge less the insulator's, and that for electrons is the insulator's conduction edge less the channel's. By our own rule, the glass's valence edge passes over one filled level for every 20 anions, which in oxides usually puts it 0.2 to 0.7 eV under the highest, and with nitrogen can put it further. Its conduction edge passes over up to as many empty levels that are spread over fewer than ten atoms.", "run_times": ["r²SCAN and HSE06 on the channel's crystal (8 atoms): 8 s on 16 vCPUs (Intel Xeon).", "melt, quench and vibrations of the glass with PET-MAD, 6 runs (102 atoms): 1,807 to 3,813 s each on 4 vCPUs (AMD EPYC).", "r²SCAN relaxation of the glass in the DFT code, 6 runs (102 atoms): 217 to 695 s each on 16 vCPUs (AMD EPYC).", "levels of the glass in the DFT code, once with HSE06 and twice with dielectric-dependent PBE0, 6 runs (102 atoms): 584 to 1,230 s each on 16 vCPUs (AMD EPYC, Intel Xeon).", "melt and quench of the insulator on the channel with PET-MAD, 10 runs (274 atoms): 590 to 1,756 s each on 16 vCPUs (AMD EPYC, Intel Xeon).", "r²SCAN relaxation of the stack in the DFT code, 10 runs (370 atoms): 278 to 887 s each on 16 vCPUs (AMD EPYC, Intel Xeon)."]}